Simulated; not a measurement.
{"formula": "Sc3CuSe", "space_group": "Cmcm", "property": "Bader charges", "method": {"name": "r²SCAN, with Bader's analysis of the density", "program": "our DFT code", "known_error": "In our tests on over 100 crystals, our DFT code's and VASP's mean charges of an element differed by 0.01 e in the median, and by about 0.3 e at most, in perchlorates, where our DFT code's match a calculation with all the electrons."}, "notes": ["A Bader charge is not an oxidation state: in a salt it's usually smaller, and in an alloy it also counts how the atoms share the space.", "Our own script averages the atoms' charges, and gives any maximum of the density on a bond between two like atoms of a non-metal or metalloid to those atoms.", "Electrons between the atoms, as in an electride, count as an atom's unless the density has a maximum there."], "caution": "The crystal's structure or ground state is in some doubt; see the notes after the results.", "structure": {"cell": {"a": 3.624, "b": 11.936, "c": 9.633}, "sites": [["Sc", "4c", 0, 0.085, 0.25], ["Sc", "8f", 0, 0.3481, 0.0783], ["Cu", "4c", 0, 0.748, 0.25], ["Se", "4a", 0, 0, 0]], "relaxed_in": "r²SCAN", "starting_structure": "a calculated one from the Open Quantum Materials Database"}, "values": {"mean_charges_e": {"Sc": 1.36, "Cu": -2.36, "Se": -1.73}, "mean_basin_volumes_Å3": {"Sc": 14.2, "Cu": 32.3, "Se": 29.3}}, "ground_state": {"method": "r²SCAN", "program": "our DFT code", "energy_above_hull_meV_per_atom": 87, "magnetic_order": "antiferromagnetic"}, "notes_on_the_results": {"notes": ["The remaining notes are on the crystal's structure and ground state.", "Only some starts reach its moments, and DFT often gives such a metal moments that the real one lacks, so this one's may not be real."]}, "run_times": {"this_property": ["Our DFT code, r²SCAN single point with Bader charges (10 atoms, 432 k-points, spin-polarised): 1.7 min on 16 vCPUs (AMD EPYC)."]}}